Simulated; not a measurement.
{"property": "XPS core-level shifts at a defect", "host": "wurtzite GaN", "formula": "GaN", "space_group": "P6_3mc", "defect": "Pb on a site of Ga", "symbol": "Pb_Ga(-1)", "charge": -1, "series": ["Core-level shifts of Pb in wurtzite GaN", "Core-level shifts of the host's atoms around a guest on a site of Ga in wurtzite GaN"], "method": "Every value is calculated by DFT, and not measured, in the plane-wave PAW program VASP 6.6.1. The cell has 156 sites, on a lattice from r²SCAN in our DFT code, with one mean-value k-point, a cutoff of 410 eV, a finer grid for the density than usual and the PAW files Ga_d_GW, N and Pb_d. The start is the lowest state of this charge in an earlier search of many sites, shapes and spins, in r²SCAN and HSE06. Its relaxation is in the meta-GGA r²SCAN, as a closed shell. That state's bonds, charges and core levels are used to choose at most three atoms, within 5.5 Å of the defect. On that structure, r²SCAN, the screened hybrid HSE06 and the GGA PBEsol give each one's binding energy as the difference of two total energies (ΔSCF), without and with a whole core hole. Its electron leaves the cell, the valence electrons relax, and the atoms and the other core electrons are held. The hole has no spin, and there is no spin–orbit coupling. Such an energy holds a constant of the PAW file, so only its shift is given, from a reference in the same supercell. Our own code aligns each cell with the perfect one by its far atoms' core levels, and takes out the potential of a charged defect's images, as Kumagai and Oba's point charges (Phys. Rev. B 89, 195205) in the crystal's calculated static permittivity. Bader charges are from critic2, with the smooth valence density summed in the whole density's basins, so they can differ from all-electron ones. The warm-ups start from neutral atoms' density, which in a charged cell draws a harmless warning from VASP's mixer (BRMIX).", "definitions": "A positive shift is to a higher binding energy. It's that between two peaks of one sample, with one Fermi level, in the limit of few defects. A defect that moves the Fermi level also moves all the peaks together, which isn't counted. A charged defect's own potential is counted, with no screening by free carriers or by a nearby defect of the other sign. The initial-state part is from the Kohn–Sham core level in the ground state, and the screening part is the rest, which is negative where the electrons screen the hole better than at the reference. The final state is the one that an SCF with a closed shell reached, and there are no satellites, widths or intensities. Few atoms lie beside a dilute defect, so a shift doesn't show that its peak could be seen. A small v is a vacancy.", "lab_check": "This method missed its lab check, whose mark was a mean miss of 25%. On 36 shifts of a host's atom with one or two known bonds changed, r²SCAN's mean miss was 0.63 eV, or 56% of the measured shifts' mean size (59% in HSE06 and 52% in PBEsol). Of the 34 that were measured at 0.3 eV or more, it gave 33 the right sign and 1 almost no shift, but it gave the smaller shift of Si–H in silicon the wrong sign. All are lines of O, C, Si, Ge or As, so no metal's line was checked, and none was measured at a lone defect in a bulk crystal. They are of the same bond at a surface, at an interface or in a film, where its strain, screening and charge differ. Our shift was too large in 13 of the 14 where our defect was charged (mostly O–H), and too small in 15 of the 22 where it was neutral. On 6 shifts between two forms of a guest, mostly in heavily doped or implanted samples, r²SCAN's mean miss was 2.55 eV (89%), with every sign right. Most of that miss is from two shifts in SiO₂ between forms of opposite charge, which it made about 2.5 times too large.", "known_error": "In our tests in r²SCAN, a cell about twice as large moved 35 shifts at 16 charged defects by a mean 0.02 eV (1.5% of their mean size) and at most 0.08, and 12 shifts at 6 neutral ones by a mean 0.04 eV (6%) and at most 0.15, at a deep defect in silicon. A cutoff of 600 eV with harder PAW files for the light elements moved 20 shifts by a mean 0.01 eV (0.7%). Like atoms' core levels in the perfect cells differ by up to 0.04 eV, and mostly by under 0.01, so a shift of under 0.1 eV means little. Searching 47 defects again, with three times the random moves, found a state that was over 0.1 eV lower at 5 of their 154 stable charges (3%), all in oxides.", "notes": ["Pb's PAW file holds its 5s and 5p shells frozen. It wasn't tested, but in our tests on gas molecules such files made W's and Pt's 4f shifts 31 and 4% larger than all-electron ΔSCF's in PySCF."], "lines": [{"line": "Pb 4f", "atom": "Pb1", "which": "the defect's own Pb", "neighbours_in_r²SCAN": "4 N at 2.33 to 2.41 Å", "Bader_charge_in_r²SCAN_e": 1.05, "against": "the line of Pb_Ga(+1) in the same crystal", "shift_eV": {"r²SCAN": -2.15, "HSE06": -2.26, "PBEsol": -2.12}, "agreement_between_methods": "The three methods agree on the sign. They span 0.14 eV, or 6% of their mean size.", "parts_in_r²SCAN_eV": {"initial_state": -2.11, "screening": -0.04}, "alignment_and_images_included_in_r²SCAN_eV": -0.65, "reference_sites_in_r²SCAN": [{"neighbours": "4 N at 2.13 to 2.14 Å", "Bader_charge_e": 1.57}]}, {"line": "N 1s", "atom": "N5", "which": "the N whose bonds the defect changes most, or one of several such, which is on or near a site of its own, 2.4 Å from the nearest part of the defect", "neighbours_in_r²SCAN": "3 Ga at 1.89 Å and 1 Pb at 2.41 Å", "Bader_charge_in_r²SCAN_e": -1.62, "against": "the line of N in the perfect crystal", "shift_eV": {"r²SCAN": -1.58, "HSE06": -1.63, "PBEsol": -1.47}, "agreement_between_methods": "The three methods agree on the sign. They span 0.16 eV, or 10% of their mean size.", "parts_in_r²SCAN_eV": {"initial_state": -1.33, "screening": -0.25}, "alignment_and_images_included_in_r²SCAN_eV": -0.21, "reference_sites_in_r²SCAN": [{"neighbours": "4 Ga at 1.95 Å", "Bader_charge_e": -1.61}]}, {"line": "Ga 2p", "atom": "Ga17", "which": "of the Ga at and around the defect, the one with the largest initial-state shift, which is on or near a site of its own, 3.3 Å from the nearest part of the defect", "neighbours_in_r²SCAN": "4 N at 1.89 to 1.97 Å", "Bader_charge_in_r²SCAN_e": 1.61, "against": "the line of Ga in the perfect crystal", "shift_eV": {"r²SCAN": -0.5, "HSE06": -0.51, "PBEsol": -0.47}, "agreement_between_methods": "The three methods agree on the sign. They span 0.04 eV, or 8% of their mean size.", "parts_in_r²SCAN_eV": {"initial_state": -0.45, "screening": -0.05}, "alignment_and_images_included_in_r²SCAN_eV": -0.2, "reference_sites_in_r²SCAN": [{"neighbours": "4 N at 1.95 Å", "Bader_charge_e": 1.61}]}], "structure_in_r²SCAN": {"shape": "One Pb lies on a 4-fold site of Ga, with 4 N at 2.33 to 2.41 Å.", "largest_force_eV_per_Å": 0.02, "triplet_above_the_closed_shell_at_this_structure_and_k_point_eV": 1.21, "nearest_and_most_shifted_atoms": {"columns": "atom, x, y and z (Å from the defect's middle), Bader charge (e), and initial-state shift (eV; Ga 2p, N 1s and Pb 4f) from its own site in the perfect crystal, or for one of the defect's own atoms from its reference", "rows": ["Pb1 0.000 0.000 0.000 +1.05 -2.11", "N2 -0.003 -2.175 -0.840 -1.59 -1.12", "N3 -1.891 1.081 -0.841 -1.59 -1.12", "N4 1.891 1.083 -0.840 -1.59 -1.12", "N5 -0.004 -0.006 2.407 -1.62 -1.33", "Ga6 1.624 0.930 2.623 +1.61 -0.42", "Ga7 -1.629 0.932 2.620 +1.61 -0.41", "Ga8 -0.006 -1.883 2.619 +1.61 -0.42", "Ga9 -1.636 2.793 -0.070 +1.61 -0.40", "Ga10 1.641 2.791 -0.065 +1.61 -0.41", "Ga11 1.603 -2.818 -0.067 +1.61 -0.40", "Ga12 -1.613 -2.814 -0.074 +1.61 -0.40", "Ga13 3.247 0.013 -0.066 +1.61 -0.40", "Ga14 -3.250 0.013 -0.072 +1.61 -0.40", "N15 0.000 -0.001 -3.269 -1.62 -0.18", "Ga16 1.637 0.943 -2.707 +1.61 -0.45", "Ga17 -0.001 -1.891 -2.708 +1.61 -0.45", "N18 1.633 0.937 4.571 -1.62 -0.52", "N19 -1.649 0.943 4.567 -1.62 -0.51", "N20 -0.011 -1.906 4.566 -1.62 -0.52"]}, "references": {"Pb_Ga(+1)": "One Pb lies on a 4-fold site of Ga, with 4 N at 2.13 to 2.14 Å."}, "primitive_cell_Å": ["3.1839 0.0000 0.0000", "-1.5920 2.7574 0.0000", "0.0000 0.0000 5.1846"], "supercell_matrix": [[3, -1, 1], [-2, -3, 2], [1, -2, -2]], "nearest_image_Å": 12.6}, "run_times": ["r²SCAN relaxation in VASP, with core levels and a triplet's single point, 2 runs (156 atoms): 897 to 1,027 s each on 16 vCPUs (AMD EPYC, Intel Xeon).", "r²SCAN relaxation of the perfect cell in VASP, with core levels (156 atoms): 701 s on 16 vCPUs (AMD EPYC).", "r²SCAN single point in VASP, and its Bader charges in critic2, 3 runs (156 atoms): 600 to 651 s each on 16 vCPUs (AMD EPYC, Intel Xeon).", "r²SCAN single points without a core hole and with each, in VASP, from a semilocal warm-up, 4 runs (156 atoms): 780 to 2,634 s each on 16 vCPUs (AMD EPYC, Intel Xeon).", "HSE06 single point without a core hole, in VASP, from a semilocal warm-up, 3 runs (156 atoms): 2,110 to 3,015 s each on 16 vCPUs (AMD EPYC).", "HSE06 single point with a core hole, in VASP, from a semilocal warm-up, 6 runs (156 atoms): 1,786 to 2,704 s each on 16 vCPUs (AMD EPYC, Intel Xeon).", "PBEsol single points without a core hole and with each, in VASP, from a semilocal warm-up, 4 runs (156 atoms): 486 to 964 s each on 16 vCPUs (AMD EPYC).", "PBEsol single point without a core hole, in VASP, from a semilocal warm-up (156 atoms): 181 s on 16 vCPUs (Intel Xeon)."]}